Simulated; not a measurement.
{"formula": "Ba3Co3(TeO6)(PO4)2", "space_group": "P321", "property": "orbital make-up of the electronic states", "method": {"name": "r²SCAN+U (U = 2.3 eV on Co), with Löwdin's projections of the states", "program": "our DFT code", "known_error": "In our tests on eleven compounds of Cr to Ni, VASP's U, which acts on other orbitals than our DFT code's, gave the d states 1 to 9 points more of the valence edge, in one made the lowest empty state another band's, and moved the d states' centre up by up to 0.4 eV and the anion's p down by up to 0.6 in the five where those were compared, while another choice of orbitals often changes a share by 10 to 60% of itself."}, "notes": ["Our DFT code projects the states on free atoms' orbitals, made orthogonal by Löwdin's method, and our own script averages over energy, so counts and shares are approximate.", "A shell's centre is the mean energy of the middle 80% of its filled states, over all its element's atoms, and its marks are the means around their 10% and 90% points. Its count includes its share of the bonds, so a formally empty shell has one too.", "What a shell has below the lowest energy that is counted, as in the 2s bands of N, O and F, is left out, so its count can be short.", "Energies are from the valence-band top, and states are counted down to −12 eV, or −17 for Ba 5p and Te 5s. A shell may have gaps between its marks, so its centre is a mean and needn't be a level. Weight in a distant band can pull a mark far out, and the centre too.", "The U lowers the filled states of the shell that it acts on and raises the empty ones, so these figures depend on its size.", "The shares of the highest filled and the lowest empty state are means over any states that are degenerate with them. Those within 0.3 eV can differ, since a flatter band nearby can outweigh that state.", "The rest of the states lies in shells that aren't named, such as most elements' outer s, or in no orbital, as between the atoms. At the lowest empty state it is so large that the named shells are a poor description. Most metals' empty p shells aren't projected on, so their neighbours' counts and shares take in part of that weight.", "The empty d shell of Ba is projected on for the shares, and not for the counts.", "The d shell of Ba is wide enough to take in part of the neighbours' states, so its weight in the filled states can be too high.", "These states are calculated without spin–orbit coupling, which would split Ba 5p and Te 5p.", "The remaining notes are on the crystal's structure and ground state.", "In our tests on oxides, the gap in r²SCAN with a U missed measured ones by 0.5 eV on average, and was about as often too wide as too narrow.", "r²SCAN+U can choose the wrong magnetic order, or give one to a crystal that really has none."], "caution": "The crystal's structure or ground state is in some doubt; see the notes after the results.", "structure": {"cell": {"a": 8.497, "c": 5.322}, "sites": [["Ba", "3e", 0.4363, 0, 0], ["Co", "3f", 0.7636, 0, 0.5], ["P", "2d", "1/3", "2/3", 0.5384], ["Te", "1a", 0, 0, 0], ["O", "2d", "1/3", "2/3", 0.2512], ["O", "6g", 0.0938, 0.2146, 0.2088], ["O", "6g", 0.1899, 0.7093, 0.6485]], "relaxed_in": "r²SCAN+U (U = 2.3 eV on Co)", "starting_structure": "a calculated one from the Alexandria database"}, "values": {"filled_shells": {"Ba 5p": {"electrons_per_atom": 5.9, "centre_eV": -11.28, "lower_mark_eV": -11.4, "upper_mark_eV": -10.0}, "Co 3d": {"electrons_per_atom": 7.2, "centre_eV": -2.5, "lower_mark_eV": -5.1, "upper_mark_eV": -0.3}, "P 3p": {"electrons_per_atom": 1.1, "centre_eV": -6.14, "lower_mark_eV": -6.7, "upper_mark_eV": -3.8}, "Te 5s": {"electrons_per_atom": 0.7, "centre_eV": -9.54, "lower_mark_eV": -10.4, "upper_mark_eV": -7.6}, "Te 5p": {"electrons_per_atom": 1.2, "centre_eV": -5.65, "lower_mark_eV": -6.3, "upper_mark_eV": -3.3}, "O 2p": {"electrons_per_atom": 5.2, "centre_eV": -3.43, "lower_mark_eV": -6.9, "upper_mark_eV": -1.2}}, "shares_within_0.3_eV_of_the_valence_band_top_percent": {"Co 3d": 62, "O 2p": 36, "Ba 5d": 1, "the rest": 1}, "shares_within_0.3_eV_of_the_conduction_band_bottom_percent": {"Co 3d": 68, "O 2p": 12, "Ba 5d": 5, "Te 5s": 4, "Te 5p": 1, "the rest": 10}, "shares_of_the_highest_filled_state_percent": {"Co 3d": 62, "O 2p": 36, "the rest": 1}, "shares_of_the_lowest_empty_state_percent": {"O 2p": 19, "Te 5s": 13, "Ba 5d": 6, "Co 3d": 1, "the rest": 61}}, "ground_state": {"method": "r²SCAN+U", "program": "our DFT code", "energy_above_hull_meV_per_atom": 1, "magnetic_order": "antiferromagnetic"}, "notes_on_the_results": {"notes": ["The highest energy at which Ba 5p holds most of the states is −11.09 eV, and the next band begins 1.30 eV above that.", "The remaining notes are on the crystal's structure and ground state.", "The electrons with a U may settle in several states, and this is the lowest that a search found in this cell."]}, "run_times": {"this_property": ["Our DFT code, r²SCAN+U single point with density of states, 2 runs (46 atoms, 4×4×4 k-mesh, 9×9×9 k-mesh for the density of states, spin-polarised): 24 to 25 min each on 16 vCPUs (AMD EPYC).", "Of these, the runs added for the analysis of the shells (methods run: r²SCAN+U) used 6.3 vCPU-hours.", "Of these, the runs added for the analysis of the band edges (methods run: r²SCAN+U) used 6.7 vCPU-hours.", "A calculation may also rest on runs that weren't added for it."]}}